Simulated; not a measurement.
{"material": "amorphous As₁₃Se₅₆S₃₁", "family": "infrared chalcogenide glasses", "design": {"base": "Se", "second": "As", "second_percent": 13, "third": "S", "third_percent": 31, "fourth": null, "fourth_percent": 0}, "nominal_atomic_percent": {"As": 13.0, "S": 31.0, "Se": 56.0}, "method": "One cell of this glass, which learned potentials quenched from the melt and DFT then relaxed. One cell's values scatter about the glass's. The melts were cooled under a load, which was chosen to bring six trial glasses near their measured densities. So fast a quench leaves more disorder than a real glass has, and the composition may really crystallise or unmix. VASP then calculated the cells in r²SCAN+rVV10 at one k-point, without spin. A cell counts as relaxed if no force is over 0.15 eV/Å. A learned potential proposes how the ions follow a strain or a field, and directions in which it slides are pinned. That can leave one cell's modulus a fifth too high. The moduli are Voigt's averages, an upper bound. Neighbours are counted within 0.4 Å of the sum of their covalent radii but not across four-membered rings, and their means are over the atoms. The mean bond length averages each kind of bond's median. The formation energy is from the elements' crystals and molecules, whose runs had their own cutoff and k-meshes, with no correction. The electrons' responses are plain r²SCAN's. The spectrum is of independent electrons on a finer mesh, with the empty bands raised by HSE06's shift. Tauc's line is fitted where α is 100,000 to 400,000 per cm. The index is at 1550 nm, from that spectrum alone. The index leaves out the defects' absorption, below the Tauc gap or under 0.25 eV in r²SCAN. A nearly gapless cell's index can be a fifth from the others'.", "check_against_measurements": {"summary": "Against measurements on chalcogenide films and glasses, this method's mean error, and its root-mean-square error in a change, were: density 3% low and 4% (32 cases, and 1 with no value); Young's modulus 14% low and 20% (32 cases); index 7% high and 11% (18 cases); dielectric constant κ 4% high and 24% (8 cases, and 2 with no value); Tauc gap 22% low and 29% (27 cases). Over amorphous materials of all sorts, they were 1% high and 2% for 50 bond lengths, and 1% high and 13% for 53 coordination numbers. Between like materials the Tauc gap did no better than predicting no change. There were too few cases to judge dielectric constant κ. No formation energy or thermal conductivity was compared.", "properties": {"density": {"bar": "met", "least_change_taken_as_resolved": "10%"}, "Young's modulus": {"bar": "missed, with an error in a change of 20%, against a bar of 13% and 44% for predicting no change", "least_change_taken_as_resolved": "22%"}, "refractive index": {"bar": "missed, with an error in a change of 11%, against a bar of 3.5% and 22% for predicting no change", "least_change_taken_as_resolved": "13%"}, "mean bond length": {"bar": "missed, with an error in a change of 2.7% among films, against a bar of 2% and 22% for predicting no change", "least_change_taken_as_resolved": "4%"}, "mean coordination number": {"bar": "missed, with an error in a change of 13% (15% among films), against a bar of 10% and 69% for predicting no change", "least_change_taken_as_resolved": "17%"}}, "failed": {"Tauc gap, between like materials": "an error in a change of 29%, against a bar of 9% and 24% for predicting no change"}}, "atoms_in_the_cell": {"As": 12, "S": 30, "Se": 54}, "density_g_per_cm3": 3.7, "youngs_modulus_gpa": 12.38, "mean_coordination": 2.125, "mean_bond_length_angstrom": 2.298, "formation_energy_ev_per_atom": 0.042, "static_dielectric_constant": 7.147, "refractive_index": 2.499, "tauc_gap_ev": 1.864, "bulk_modulus_gpa": 10.9, "shear_modulus_gpa": 4.723, "electronic_dielectric_constant": 6.146, "hse06_gap_between_levels_at_gamma_ev": 2.105, "failures": [], "structure_from_the_learned_potential": {"cubic_cell_side_angstrom": 14.044, "positions_angstrom": {"As": [[3.1, 0.182, 8.02], [4.503, 13.034, 3.512], [10.042, 9.391, 1.262], [9.359, 8.319, 6.895], [13.005, 5.523, 14.012], [3.225, 12.605, 0.095], [1.176, 12.563, 5.842], [5.689, 7.325, 5.608], [2.357, 7.345, 9.434], [9.682, 6.267, 11.924], [6.35, 10.373, 7.474], [0.092, 8.466, 11.846]], "S": [[3.707, 5.851, 1.644], [0.441, 0.311, 11.48], [6.567, 9.403, 5.461], [1.523, 9.37, 8.686], [6.497, 3.932, 1.932], [4.564, 7.939, 9.288], [8.636, 4.552, 9.191], [2.446, 11.204, 1.689], [6.39, 11.541, 10.551], [0.573, 6.816, 0.898], [10.447, 10.154, 6.184], [7.617, 12.238, 6.935], [6.759, 10.666, 1.934], [9.259, 5.98, 1.505], [8.912, 1.18, 0.936], [10.1, 4.419, 10.616], [3.086, 0.768, 3.874], [11.156, 13.188, 2.392], [7.692, 12.537, 4.932], [5.225, 0.973, 7.91], [4.251, 2.925, 13.502], [8.262, 1.367, 7.056], [10.916, 7.44, 8.441], [10.781, 11.772, 12.228], [12.136, 8.941, 8.981], [10.826, 7.274, 1.724], [1.417, 0.05, 2.925], [1.089, 10.496, 4.924], [6.804, 12.377, 12.344], [9.201, 13.406, 1.822]], "Se": [[11.469, 0.154, 4.363], [9.031, 2.455, 5.314], [13.187, 6.27, 11.689], [13.243, 10.681, 3.778], [13.889, 8.761, 0.182], [8.755, 9.073, 13.317], [2.976, 4.167, 3.028], [8.215, 9.396, 8.681], [8.141, 9.125, 2.714], [12.906, 0.386, 7.814], [3.424, 9.24, 1.277], [5.544, 3.67, 5.346], [0.758, 4.494, 3.231], [2.487, 6.111, 6.189], [4.93, 3.123, 7.576], [3.487, 4.255, 10.341], [12.567, 1.301, 11.604], [6.405, 0.209, 4.364], [0.967, 3.592, 7.707], [13.073, 4.845, 8.265], [6.926, 0.549, 12.055], [3.479, 8.092, 5.262], [5.496, 9.79, 0.345], [5.139, 13.542, 1.234], [0.132, 12.492, 8.051], [2.46, 7.962, 11.782], [12.665, 11.937, 13.391], [5.574, 6.539, 7.935], [10.484, 9.644, 11.814], [0.196, 12.106, 11.697], [9.659, 1.286, 8.763], [3.346, 13.461, 10.359], [11.373, 3.927, 6.964], [6.347, 3.569, 13.829], [10.838, 13.366, 8.387], [11.309, 3.762, 3.194], [9.645, 4.701, 13.785], [7.754, 4.462, 5.448], [4.17, 11.3, 10.452], [9.105, 0.959, 12.762], [7.327, 6.573, 11.496], [11.7, 9.133, 4.582], [1.57, 0.23, 0.711], [5.773, 6.03, 2.269], [12.763, 2.043, 3.749], [3.312, 4.742, 12.62], [1.658, 2.804, 9.785], [0.445, 6.045, 5.18], [12.509, 1.984, 13.888], [6.855, 4.5, 10.495], [3.389, 12.198, 6.721], [11.214, 5.324, 5.052], [0.262, 3.481, 13.935], [13.833, 8.859, 7.472]]}}, "structure_relaxed_by_dft": {"cubic_cell_side_angstrom": 14.008, "positions_angstrom": {"As": [[3.089, 0.168, 7.987], [4.479, 13.106, 3.532], [9.999, 9.309, 1.23], [9.412, 8.172, 7.078], [12.922, 5.559, 13.694], [3.117, 12.745, 0.13], [1.184, 12.41, 5.949], [5.737, 7.214, 5.57], [2.447, 7.362, 9.435], [9.562, 6.12, 11.988], [6.393, 10.298, 7.444], [0.235, 8.567, 11.763]], "S": [[3.483, 6.022, 1.479], [0.475, 0.373, 11.5], [6.809, 9.198, 5.527], [1.578, 9.351, 8.616], [6.29, 4.125, 1.889], [4.653, 7.958, 9.175], [8.776, 4.244, 9.244], [2.4, 11.31, 1.72], [6.418, 11.599, 10.477], [0.413, 6.773, 0.845], [10.455, 9.979, 6.225], [7.714, 12.107, 6.84], [6.731, 10.671, 1.953], [9.103, 5.915, 1.557], [8.87, 1.216, 0.976], [10.197, 4.289, 10.701], [3.054, 0.869, 3.95], [11.052, 13.132, 2.418], [7.666, 12.45, 4.855], [5.156, 1.103, 8.029], [4.116, 2.903, 13.504], [8.201, 1.282, 7.019], [10.949, 7.461, 8.733], [10.866, 11.71, 11.93], [12.104, 9.068, 9.075], [10.704, 7.169, 1.754], [1.389, 0.098, 3.038], [1.117, 10.342, 4.979], [6.839, 12.343, 12.308], [9.106, 13.389, 1.847]], "Se": [[11.37, 0.134, 4.375], [8.97, 2.416, 5.293], [13.421, 6.359, 11.405], [13.23, 10.583, 3.844], [13.794, 8.749, 0.138], [8.715, 9.143, 13.238], [2.92, 4.36, 2.96], [8.237, 9.409, 8.753], [8.087, 9.1, 2.686], [12.938, 0.283, 7.861], [3.36, 9.358, 1.2], [5.522, 3.548, 5.155], [0.703, 4.552, 3.295], [2.473, 6.277, 6.158], [4.692, 3.135, 7.33], [3.55, 4.225, 10.288], [12.513, 1.206, 11.655], [6.404, 0.234, 4.416], [1.01, 3.627, 7.64], [13.043, 4.824, 8.22], [6.916, 0.558, 12.049], [3.605, 8.204, 5.272], [5.438, 9.887, 0.317], [5.078, 13.666, 1.255], [0.197, 12.376, 8.188], [2.624, 8.086, 11.752], [12.601, 11.95, 13.307], [5.617, 6.449, 7.9], [10.508, 9.565, 11.749], [0.383, 12.076, 11.867], [9.626, 1.062, 8.693], [3.316, 13.413, 10.337], [11.341, 3.874, 6.947], [6.229, 3.468, 13.807], [10.814, 13.18, 8.02], [11.256, 3.729, 3.156], [9.457, 4.558, 13.846], [7.685, 4.417, 5.466], [4.198, 11.285, 10.418], [9.085, 0.998, 12.772], [7.291, 6.352, 11.298], [11.672, 9.023, 4.565], [1.477, 0.393, 0.829], [5.61, 6.247, 1.974], [12.698, 2.002, 3.757], [3.269, 4.74, 12.562], [1.739, 2.781, 9.688], [0.444, 6.239, 5.117], [12.419, 1.992, 13.904], [6.942, 4.169, 10.472], [3.457, 12.118, 6.758], [11.159, 5.271, 5.037], [0.189, 3.509, 13.869], [13.764, 8.825, 7.555]]}}, "run_times": ["melt and quench on a learned NEP in LAMMPS, and an anneal on PET-MAD-S 1.6, 6 runs (96 to 104 atoms): 1,186 to 1,698 s each on 4 vCPUs (AMD EPYC).", "r²SCAN+rVV10 relaxation in VASP, 6 runs (96 to 104 atoms): 786 to 2,395 s each on 16 vCPUs (AMD EPYC, Intel Xeon).", "r²SCAN response to a field in VASP, 3 runs (96 to 104 atoms): 958 to 2,247 s each on 16 vCPUs (AMD EPYC, Intel Xeon).", "r²SCAN+rVV10 force constants in VASP, 3 runs (96 to 104 atoms): 503 to 1,026 s each on 16 vCPUs (AMD EPYC, Intel Xeon).", "r²SCAN+rVV10 elastic constants in VASP, 6 runs (96 to 104 atoms): 847 to 1,847 s each on 16 vCPUs (AMD EPYC, Intel Xeon).", "HSE06 levels in VASP, 4 runs (96 to 104 atoms): 176 to 286 s each on 16 vCPUs (AMD EPYC, Intel Xeon).", "r²SCAN optical spectrum in VASP, 4 runs (96 to 104 atoms): 466 to 1,020 s each on 16 vCPUs (AMD EPYC).", "r²SCAN response to a field in VASP, with no result: 144 s on 16 vCPUs (AMD EPYC)."]}